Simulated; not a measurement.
{"formula": "Mg2Pd5Bi", "space_group": "Pbam", "property": "relaxed structure and formation energy", "method": {"name": "r²SCAN", "program": "dft", "known_error": "On alloys and other crystals with few anions or none in our tests, it missed measured formation enthalpies by 0.05 eV per atom and volumes by 1.5% on average. Its competing phases and elements may have used any of our builds. Put on one zero, their energies agreed within 0.13 meV per atom in nine of ten, but about one magnetic run in fifty ended in another state."}, "notes": ["A learned potential took the relaxation's first steps, and DFT finished it. No distortion of lower symmetry was looked for, except any that an order of spins or orbitals brings, so the crystal may be unstable against one.", "The values with spin–orbit coupling rest on a further run, with no atom moved. All the others leave it out. In our tests on four compounds of Pb, formation energies lay 0.12 eV per atom below measured enthalpies on average without the coupling, and 0.03 below with it.", "The hull is built from a list of measured and predicted phases of these elements, in the same method. Most of those were relaxed by a learned potential and then loosely by DFT, which in a few left the potential's cell as it was.", "In our tests the cohesive energies of 22 transition metals missed by 0.4 eV per atom on average, and a compound carries its elements' errors in proportion.", "Without spin–orbit coupling, which lowers free atoms of Tl, Pb, Bi and Po, the cohesive energy is too high.", "The states at the Fermi level are averaged over about 0.1 eV.", "A label such as Pd1 counts that element's sites, in the structure's order.", "The formation energy is relative to hcp Mg, fcc Pd (ferromagnetic in r²SCAN, unlike the real metal; the moments lower that metal by about 10 meV per Pd atom) and rhombohedral Bi.", "Our list of phases has no other structure of this formula, so none was compared."], "values": {"formation_energy_eV_per_atom": -0.527, "energy_above_hull_meV_per_atom": 0, "cohesive_energy_eV_per_atom": 3.8, "band_gap_eV": 0.0, "states_at_fermi_level_per_eV_per_atom": 0.39, "unenhanced_sommerfeld_coefficient_mJ_per_K2_per_mol_of_atoms": 0.92, "density_g_per_cm3": 9.93, "volume_Å3_per_atom": 16.5, "magnetic_order": "none", "formation_energy_with_spin_orbit_eV_per_atom": -0.501, "band_gap_with_spin_orbit_eV": 0.0, "states_at_fermi_level_with_spin_orbit_per_eV_per_atom": 0.41, "dimensions_of_bonding": 3, "is_polar": false, "nearest_neighbours_Å": {"Mg–Pd": 2.66, "Pd–Bi": 2.76, "Pd–Pd": 2.82}, "neighbours": {"Mg": "10 Pd at 2.66 to 3.03 Å and 2 Bi at 3.18 Å [cuboctahedron]", "Pd1": "6 Pd (2 at 2.82 and 4 at 2.95 Å), 4 Mg at 2.83 Å and 2 Bi at 2.83 Å [cuboctahedron]", "Pd2": "4 Mg at 2.66 to 3.03 Å, 2 Bi at 2.76 Å and 6 Pd (2 at 2.87, 2 at 2.95 and 2 at 2.98 Å) [cuboctahedron]", "Pd3": "4 Mg (2 at 2.77 and 2 at 2.82 Å), 1 Bi at 2.79 Å and 7 Pd at 2.82 to 2.98 Å [cuboctahedron]", "Bi": "8 Pd (4 at 2.76, 2 at 2.79 and 2 at 2.83 Å) and 4 Mg at 3.18 Å [cuboctahedron]"}, "shortest_distances_of_other_pairs_Å": {"Mg–Mg": 3.7}, "lowest_mixture_of_other_formulas": [{"formula": "MgPd2", "space_group": "Pnma", "share_of_atoms": 0.75, "formation_energy_eV_per_atom": -0.587, "structure_is_from": "the Materials Project"}, {"formula": "PdBi", "space_group": "P6_3/mmc", "share_of_atoms": 0.25, "formation_energy_eV_per_atom": -0.298, "structure_is_from": "the Materials Project"}], "energy_above_that_mixture_meV_per_atom": -12}, "structure": {"cell": {"a": 5.667, "b": 11.141, "c": 4.182}, "sites": [["Mg", "4g", 0.1842, 0.1433, 0], ["Pd", "2b", 0, 0, 0.5], ["Pd", "4g", 0.2167, 0.3821, 0], ["Pd", "4h", 0.0553, 0.7486, 0.5], ["Bi", "2d", 0, 0.5, 0.5]], "relaxed_in": "r²SCAN", "before_relaxation": {"source": "a guess, made by putting other elements into another crystal's structure, and relaxing or resizing it with learned potentials", "space_group": "Pbam", "cell": {"a": 5.672, "b": 11.154, "c": 4.206}, "sites": [["Mg", "4g", 0.1805, 0.1438, 0], ["Pd", "2b", 0, 0, 0.5], ["Pd", "4g", 0.2129, 0.3828, 0], ["Pd", "4h", 0.0608, 0.7487, 0.5], ["Bi", "2d", 0, 0.5, 0.5]]}}, "notes_on_the_results": {"notes": ["The relaxed crystal is itself among the listed phases, one built by analogy with a form of Mg₂Pd₅Sb.", "No lower state came from starting with parallel spins."]}, "run_times": {"relaxation_and_ground_state": ["The learned potential PET-MAD, first guess at the structure, which DFT may not use (16 atoms): 11 s on 4 vCPUs (AMD EPYC).", "r²SCAN single point, 2 runs (16 atoms): 24 s (120 k-points, light settings) and 29 s (32 k-points, spin-polarised) on 4 vCPUs (Intel Xeon).", "r²SCAN single point, 3 runs (16 atoms): from 14 s (120 k-points, spin-polarised, light settings) to 32 s (378 k-points) on 16 vCPUs (Intel Xeon), summing to 65 s.", "r²SCAN relaxation, 2 runs (16 atoms): 11 s (140 k-points, 5 steps) and 20 s (378 k-points, 4 steps) on 16 vCPUs (AMD EPYC).", "r²SCAN single point with band energies (16 atoms, 180 k-points, bands at 177 k-points): 75 s on 16 vCPUs (Intel Xeon).", "r²SCAN single point with density of states (16 atoms, 72 k-points, 576-point k-mesh for the density of states): 26 s on 16 vCPUs (Intel Xeon).", "r²SCAN+SOC single point with density of states (16 atoms, 72 k-points, 576-point k-mesh for the density of states): 36 s on 16 vCPUs (AMD EPYC).", "Together these used 66 vCPU-minutes."]}}